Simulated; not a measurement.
{"formula": "AgPbInF6", "space_group": "P4_2nm", "property": "orbital make-up of the electronic states", "method": {"name": "r²SCAN, with Löwdin's projections of the states", "program": "our DFT code", "known_error": "In our tests on 61 crystals, our DFT code and VASP agreed within 0.05 eV on a centre and 1 point on a share nine times in ten, but another choice of orbitals often changes a share by 10 to 60% of itself, and typically moves a centre by 0.1 eV, or by 0.3 for an early metal's d and 0.7 for a metal's p."}, "notes": ["Our DFT code projects the states on free atoms' orbitals, made orthogonal by Löwdin's method, and our own script averages over energy, so counts and shares are approximate.", "A shell's centre is the mean energy of the middle 80% of its filled states, over all its element's atoms, and its marks are the means around their 10% and 90% points. Its count includes its share of the bonds, so a formally empty shell has one too.", "What a shell has below the lowest energy that is counted, as in the 2s bands of N, O and F, is left out, so its count can be short.", "Energies are from the valence-band top, and states are counted down to −12 eV, or −17 for Pb 6s and In 5s. A shell may have gaps between its marks, so its centre is a mean and needn't be a level. Weight in a distant band can pull a mark far out, and the centre too.", "The shares of the highest filled and the lowest empty state are means over any states that are degenerate with them. Those within 0.3 eV can differ, since a flatter band nearby can outweigh that state.", "The rest of the states lies in shells that aren't named, such as most elements' outer s, or in no orbital, as between the atoms. Most metals' empty p shells aren't projected on, so their neighbours' counts and shares take in part of that weight.", "These states are calculated without spin–orbit coupling, which would split In 5p and Pb 6p.", "The remaining notes are on the crystal's structure and ground state.", "r²SCAN puts Cu's and Ag's filled d levels too high, so such a compound's gap is typically 1 to 2 eV too narrow, and can close.", "With spin–orbit coupling a gap in r²SCAN is usually too narrow, so it needn't be nearer the real one than the gap without."], "values": {"filled_shells": {"Ag 4d": {"electrons_per_atom": 9.9, "centre_eV": -0.67, "lower_mark_eV": -2.1, "upper_mark_eV": -0.1}, "Pb 6s": {"electrons_per_atom": 1.9, "centre_eV": -5.38, "lower_mark_eV": -7.6, "upper_mark_eV": -1.4}, "Pb 6p": {"electrons_per_atom": 0.6, "centre_eV": -4.41, "lower_mark_eV": -5.3, "upper_mark_eV": -3.3}, "In 5s": {"electrons_per_atom": 0.4, "centre_eV": -6.25, "lower_mark_eV": -7.0, "upper_mark_eV": -4.4}, "In 5p": {"electrons_per_atom": 0.5, "centre_eV": -4.7, "lower_mark_eV": -5.4, "upper_mark_eV": -2.9}, "F 2p": {"electrons_per_atom": 5.6, "centre_eV": -3.8, "lower_mark_eV": -5.4, "upper_mark_eV": -2.7}}, "shares_within_0.3_eV_of_the_valence_band_top_percent": {"Ag 4d": 81, "F 2p": 16, "Pb 6s": 1, "the rest": 1}, "shares_within_0.3_eV_of_the_conduction_band_bottom_percent": {"Pb 6p": 30, "In 5s": 19, "F 2p": 12, "In 5p": 2, "Pb 6s": 2, "the rest": 34}, "shares_of_the_highest_filled_state_percent": {"Ag 4d": 79, "F 2p": 18, "Pb 6s": 1, "the rest": 1}, "shares_of_the_lowest_empty_state_percent": {"Pb 6p": 32, "In 5s": 18, "F 2p": 13, "In 5p": 3, "the rest": 34}}, "structure": {"cell": {"a": 5.33, "c": 10.932}, "sites": [["Ag", "2a", 0, 0, 0], ["Pb", "2a", 0, 0, 0.3293], ["In", "2a", 0, 0, 0.6649], ["F", "4c", 0.1841, 0.1841, 0.5225], ["F", "4c", 0.1823, 0.1823, 0.8085], ["F", "4c", 0.2227, 0.2227, 0.1697]], "relaxed_in": "r²SCAN", "starting_structure": "a calculated one from the Alexandria database"}, "ground_state": {"method": "r²SCAN", "program": "our DFT code", "energy_above_hull_meV_per_atom": 48, "magnetic_order": "none"}, "run_times": {"this_property": ["Our DFT code, r²SCAN single point with density of states (18 atoms, 75 k-points, 605-point k-mesh for the density of states): 44 s on 16 vCPUs (Intel Xeon)."]}}